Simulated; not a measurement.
{"formula": "FeSi4P4", "space_group": "P1", "property": "large polarons", "method": {"name": "r²SCAN, by Fröhlich's model and Feynman's solution of it, from the band masses, the Born charges and the vibrations at Γ", "program": "dft", "known_error": "In our tests on six simple semiconductors and halides, the electrons' coupling lay within 20% of the value that follows from measurements in five (listed by Devreese, arXiv:cond-mat/0004497) and was half of it in CuCl (whose measured phonon we took from memory), and holes, edges of d or f bands and compounds of Pb, Bi or Po weren't tested."}, "notes": ["Masses are in electron masses, at the polar phonons' energy from each band edge, and α is the Fröhlich coupling. The model leaves out short-range forces, which can trap a carrier whatever its α.", "Here k is in the reciprocal vectors of the cell that is given.", "The remaining notes are on the crystal's structure and ground state.", "The gap in r²SCAN is typically 20 to 30% too narrow, by our tests."], "caution": "Some of these results are doubtful; see the notes after them.", "structure": {"cell": {"a": 4.873, "b": 5.545, "c": 6.06, "alpha": 85.34, "beta": 68.37, "gamma": 70.38}, "sites": [["Fe", "1a", 0, 0, 0], ["Si", "1a", 0.2385, 0.3382, 0.4311], ["Si", "1a", 0.3459, 0.5999, 0.8853], ["Si", "1a", 0.681, 0.7771, 0.2165], ["Si", "1a", 0.8474, 0.9715, 0.6973], ["P", "1a", 0.1568, 0.0113, 0.3091], ["P", "1a", 0.3296, 0.2194, 0.7687], ["P", "1a", 0.6341, 0.3998, 0.1177], ["P", "1a", 0.7638, 0.6423, 0.5646]], "relaxed_in": "r²SCAN", "starting_structure": "a calculated one from the Materials Project"}, "values": {"electron_frohlich_coupling": null, "electron_polaron_binding_meV": null, "electron_polaron_mass_m_e": null, "hole_frohlich_coupling": null, "hole_polaron_binding_meV": null, "hole_polaron_mass_m_e": null, "mean_longitudinal_polar_phonon_meV": 49}, "ground_state": {"method": "r²SCAN", "program": "dft", "energy_above_hull_meV_per_atom": 0, "magnetic_order": "none"}, "notes_on_the_results": {"notes": ["ε∞ is 14.66 and ε₀ is 18.0, and 1/ε∞ − 1/ε₀, as a mean over directions, is 0.0125. The longitudinal polar modes that screen most lie between 39 and 64 meV.", "Electrons, at a point near k = (0.09, 0.37, 0.5): the conductivity mass is 0.50, and α uses ⟨√m⟩² = 0.64. Summed over the polar modes, α is 0.17, and with a mean phonon of 49 meV the length √(ħ/2mω) is 11.1 Å. The polaron is bound by 8.2 meV, and its mass is 0.52. With the band's anisotropy, the coupling is taken to add to the polaron's mass as α = 0.21 would in a round band. By direction and band, the masses run from about 0.26 to 3.0 or more, so one mass stands for them only roughly. None of these numbers for the electrons counts as a value, since in r²SCAN another valley, or a flat stretch of the band, lies within 0.05 eV of their edge, and the model leaves that out.", "Holes, at Γ: the conductivity mass is 2.0, and α uses ⟨√m⟩² = 2.3. Summed over the polar modes, α is 0.32, and with a mean phonon of 49 meV the length √(ħ/2mω) is 5.8 Å. That is only a few atomic spacings, so the model's values are rough. The polaron is bound by 15.5 meV, and its mass is 2.1. With the band's anisotropy, the coupling is taken to add to the polaron's mass as α = 0.38 would in a round band. By direction and band, the masses run from about 0.97 to 4.7 or more, so one mass stands for them only roughly. None of these numbers for the holes counts as a value, since in r²SCAN another valley, or a flat stretch of the band, lies within 0.05 eV of their edge, and the model leaves that out.", "With so narrow a calculated gap, ε∞ and a light band's mass can be far off, and the polarons' values with them."]}, "run_times": {"this_property": ["r²SCAN DFPT Γ-point phonons, permittivity and Born charges with their ground state (9 atoms, 120 k-points, 288-point k-mesh for the field's response in a reduced basis): 8.0 min on 16 vCPUs (Intel Xeon).", "r²SCAN single point with band energies, 2 runs (9 atoms, 75 k-points): 9 s (bands at 189 k-points) and 16 s (bands at 393 k-points) on 16 vCPUs.", "r²SCAN single point with band energies, 7 runs (9 atoms, 75 k-points): from 6 s (bands at 1 k-point) to 8 s (bands at 52 k-points) on 4 vCPUs (AMD EPYC), summing to 49 s.", "Together these used 2.3 vCPU-hours."]}}